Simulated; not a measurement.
{"formula": "CaPdNpSe3", "space_group": "P2_1/m", "property": "orbital make-up of the electronic states", "method": {"name": "r²SCAN, with Löwdin's projections of the states", "program": "our DFT code", "known_error": "In our tests on 61 crystals, our DFT code and VASP agreed within 0.05 eV on a centre and 1 point on a share nine times in ten, but another choice of orbitals often changes a share by 10 to 60% of itself, and typically moves a centre by 0.1 eV, or by 0.3 for an early metal's d and 0.7 for a metal's p."}, "notes": ["Our DFT code projects the states on free atoms' orbitals, made orthogonal by Löwdin's method, and our own script averages over energy, so counts and shares are approximate.", "A shell's centre is the mean energy of the middle 80% of its filled states, over all its element's atoms, and its marks are the means around their 10% and 90% points. Its count includes its share of the bonds, so a formally empty shell has one too.", "Energies are from the Fermi level, and states are counted down to −12 eV, or −17 for Np 6d and Se 4p. A shell may have gaps between its marks, so its centre is a mean and needn't be a level. Weight in a distant band can pull a mark far out, and the centre too.", "In reality the 5f states of Np are much changed by spin–orbit coupling and by correlation, which are left out, so their figures are only a rough guide.", "Densities of states are of both spins, and are converged to about 5%, except beside narrow peaks and in dips. Those at the Fermi level are averaged over about 0.1 eV, so beside a steep edge they take in its tail.", "The rest of the states lies in shells that aren't named, such as most elements' outer s, or in no orbital, as between the atoms. Most metals' empty p shells aren't projected on, so their neighbours' counts and shares take in part of that weight.", "The empty d shell of Ca is projected on for the shares, and not for the counts.", "The d shells of Ca and Np are wide enough to take in part of the neighbours' states, so their weight in the filled states and at the Fermi level can be too high.", "These states are calculated without spin–orbit coupling, which would split Se 4p.", "The remaining notes are on the crystal's structure and ground state.", "A partly filled 5f shell has several states in r²SCAN, and a calculation can end in one that is up to 0.1 eV per atom above the lowest, with another gap and another ranking of the magnetic orders. In our tests, r²SCAN's volumes for metals with moments on uranium, plutonium or americium ran from 6% too small to 15% too large.", "The ground state's moments on neptunium are the spins alone, without the orbital moments that spin–orbit coupling brings. The real moments on neptunium, and their order, may be quite different, and in many such metals they vanish.", "DFT can miss strong correlation in the 5f bands of neptunium, so the real states at the Fermi level may be quite different.", "r²SCAN can give a metal moments that are too large, or that the real one lacks, and can choose the wrong order."], "caution": "The crystal's structure or ground state is in some doubt; see the notes after the results.", "values": {"filled_shells": {"Pd 4d": {"electrons_per_atom": 9.2, "centre_eV": -2.35, "lower_mark_eV": -4.4, "upper_mark_eV": -0.9}, "Np 6d": {"electrons_per_atom": 2.2, "centre_eV": null, "lower_mark_eV": null, "upper_mark_eV": -1.3}, "Np 5f": {"electrons_per_atom": 4.1, "centre_eV": -0.84, "lower_mark_eV": -2.2, "upper_mark_eV": -0.3}, "Se 4p": {"electrons_per_atom": 4.7, "centre_eV": -2.92, "lower_mark_eV": -4.5, "upper_mark_eV": -1.1}}, "states_at_the_fermi_level_per_eV_per_atom": 0.24, "mean_states_per_eV_per_atom_in_ranges_from_the_fermi_level": {"−1.5 to 0 eV": 1.0, "−0.3 to 0 eV": 0.38, "0 to 0.3 eV": 0.24, "0 to 1.5 eV": 0.4}, "shares_at_the_fermi_level_percent": {"Np 5f": 53, "Se 4p": 23, "Pd 4d": 16, "Np 6d": 3, "Ca 3d": 2, "the rest": 3}, "states_at_the_fermi_level_per_eV_per_atom_of_its_element": {"Ca 3d": 0.026, "Pd 4d": 0.23, "Np 6d": 0.04, "Np 5f": 0.75, "Se 4p": 0.11}}, "structure": {"cell": {"a": 8.361, "b": 4.075, "c": 9.096, "beta": 106.02}, "sites": [["Ca", "2e", 0.1945, 0.25, 0.222], ["Pd", "2e", 0.1034, 0.25, 0.5295], ["Np", "2e", 0.6905, 0.25, 0.183], ["Se", "2e", 0.0824, 0.25, 0.8593], ["Se", "2e", 0.5703, 0.25, 0.8464], ["Se", "2e", 0.7334, 0.25, 0.499]], "relaxed_in": "r²SCAN", "starting_structure": "a calculated one from the Alexandria database"}, "ground_state": {"method": "r²SCAN", "program": "our DFT code", "energy_above_hull_meV_per_atom": 83, "magnetic_order": "ferromagnetic", "kind_of_order_is_decided_in_this_method": false}, "notes_on_the_results": {"notes": ["Part of Np 6d lies far down, among the s bands, which pull its lower mark down to −12.9 eV, and can pull its centre too, which comes out at −4.16 eV, so neither is given as a value.", "Within 1.5 eV of the Fermi level the density of states, per eV and atom and averaged over about 0.1 eV, is highest (1.80) at −0.70 eV. It stays above half of that from −1.43 to −0.48 eV. Within 1.5 eV of the Fermi level it is lowest (0.062) at +0.55 eV.", "The remaining notes are on the crystal's structure and ground state.", "The magnetic order is undecided, since a further order might lie lower by a rougher run, and the search that included it couldn't be completed.", "Spin–orbit coupling takes the ground state's density of states at the Fermi level from 0.24 to 0.50 per eV per atom. So large a change may come from a sharp peak, and is then unreliable."]}, "run_times": {"this_property": ["Our DFT code, r²SCAN single point with density of states, 2 runs (12 atoms, 180 k-points, 1,024-point k-mesh for the density of states, spin-polarised): 1.7 to 3.2 min each on 16 vCPUs.", "Of these, the runs added for the analysis of the shells (methods run: r²SCAN) used 52 vCPU-minutes.", "Of these, the runs added for the analysis of the Fermi level (methods run: r²SCAN) used 27 vCPU-minutes.", "A calculation may also rest on runs that weren't added for it."]}}